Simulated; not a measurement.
{"formula": "Cs2TaCl4F2", "space_group": "C2/m", "property": "relaxed structure and formation energy", "method": {"name": "r²SCAN+rVV10", "program": "dft"}, "notes": ["A learned potential took the relaxation's first steps, and DFT finished it. No distortion of lower symmetry was looked for, except any that an order of spins or orbitals brings, so the crystal may be unstable against one.", "The values with spin–orbit coupling rest on a further run, with no atom moved and the spins started along c. All the others leave it out.", "The hull is built from a list of measured and predicted phases of these elements, in the same method. Most of those were relaxed by a learned potential and then loosely by DFT, which in a few left the potential's cell as it was.", "In our tests the cohesive energies of 22 transition metals missed by 0.4 eV per atom on average, and a compound carries its elements' errors in proportion.", "A label such as Cl1 counts that element's sites, in the structure's order.", "The formation energy is relative to bcc Cs, bcc Ta, Cl₂ molecules and F₂ molecules.", "Our list of phases has no other structure of this formula, so none was compared.", "Its gap is called direct or indirect in the zone of the magnetic cell, which is twice as large as the crystal's primitive cell and folds its bands.", "Without a U, the gap in r²SCAN+rVV10 of a compound with moments on an open d shell can be several times too narrow.", "The magnetic orders were compared without spin–orbit coupling, which is strong on Ta, and can change which is lowest.", "r²SCAN+rVV10 can choose the wrong magnetic order, or give one to a crystal that really has none."], "values": {"formation_energy_eV_per_atom": -2.493, "energy_above_hull_meV_per_atom": 18, "cohesive_energy_eV_per_atom": 4.37, "band_gap_eV": 1.4, "gap_is_direct": true, "least_direct_gap_eV": 1.4, "density_g_per_cm3": 4.08, "volume_Å3_per_atom": 28.34, "magnetic_order": "antiferromagnetic", "kind_of_order_is_decided_in_this_method": true, "net_moment_μB_per_formula_unit": 0.0, "formation_energy_with_spin_orbit_eV_per_atom": -2.492, "band_gap_with_spin_orbit_eV": 1.32, "dimensions_of_bonding": 3, "is_polar": false, "nearest_neighbours_Å": {"Ta–F": 1.91, "Ta–Cl": 2.45, "Cs–F": 3.24}, "neighbours": {"Cs": "2 F at 3.24 Å and 8 Cl at 3.51 to 3.61 Å", "Ta": "2 F at 1.91 Å (180° apart) and 4 Cl at 2.45 Å [TaF₂Cl₄ octahedron]", "Cl1": "1 Ta at 2.45 Å and 4 Cs (2 at 3.53 and 2 at 3.54 Å)", "Cl2": "1 Ta at 2.45 Å and 4 Cs (2 at 3.51 and 2 at 3.61 Å)", "F": "1 Ta at 1.91 Å and 2 Cs at 3.24 Å"}, "lowest_mixture_of_other_formulas": [{"formula": "Cs2TaCl6", "space_group": "I4/mmm", "share_of_atoms": 0.467, "formation_energy_eV_per_atom": -2.044, "structure_is_from": "the Materials Project"}, {"formula": "CsTaF6", "space_group": "R-3", "share_of_atoms": 0.296, "formation_energy_eV_per_atom": -3.561, "structure_is_by_analogy": true}, {"formula": "CsCl", "space_group": "Pm-3m", "share_of_atoms": 0.133, "formation_energy_eV_per_atom": -2.341, "structure_is_from": "the Materials Project"}, {"formula": "Cs2Ta3Cl9", "space_group": "C2/m", "share_of_atoms": 0.104, "formation_energy_eV_per_atom": -1.828, "structure_is_by_analogy": true}], "energy_above_that_mixture_meV_per_atom": 18}, "structure": {"cell": {"a": 9.613, "b": 10.295, "c": 7.079, "beta": 133.27}, "sites": [["Cs", "4g", 0, 0.221, 0], ["Ta", "2c", 0, 0, 0.5], ["Cl", "4h", 0, 0.2379, 0.5], ["Cl", "4i", 0.2752, 0, 0.9692], ["F", "4i", 0.1624, 0, 0.4338]], "relaxed_in": "r²SCAN+rVV10", "before_relaxation": {"source": "a calculated one, made by putting other elements into a structure from the Materials Project or the Crystallography Open Database and relaxing it with the learned potential PET-OMat", "space_group": "C2/m", "cell": {"a": 10.077, "b": 10.729, "c": 7.328, "beta": 133.09}, "sites": [["Cs", "4g", 0, 0.2234, 0], ["Ta", "2c", 0, 0, 0.5], ["Cl", "4h", 0, 0.2287, 0.5], ["Cl", "4i", 0.2696, 0, 0.949], ["F", "4i", 0.1474, 0, 0.4195]]}}, "notes_on_the_results": {"on_the_method": {"known_error": "On compounds with a large volume per atom in our tests, it missed measured formation enthalpies by 0.06 eV per atom and volumes by 1.7% on average. Its competing phases and elements may have used any of our builds. Put on one zero, their energies agreed within 0.13 meV per atom in nine of ten, but about one magnetic run in fifty ended in another state."}}, "run_times": {"relaxation_and_ground_state": ["r²SCAN+rVV10 single point, 5 runs (9 atoms): from 12 s (48 k-points, light settings) to 20 s (48 k-points, spin-polarised, light settings) on 4 vCPUs (Intel Xeon), summing to 82 s.", "r²SCAN+rVV10 single point, 7 runs (spin-polarised): from 7 s (18 atoms, 24 k-points, light settings) to 21 s (18 atoms, 72 k-points) on 16 vCPUs (Intel Xeon), summing to 83 s.", "r²SCAN+rVV10 relaxation (9 atoms, 36 k-points, spin-polarised, 5 steps): 15 s on 16 vCPUs (Intel Xeon).", "r²SCAN+rVV10 single point with band energies, 3 runs (18 atoms, spin-polarised): from 9 s (16 k-points, bands at 11 k-points) to 47 s (72 k-points, bands at 55 k-points) on 16 vCPUs, summing to 80 s.", "r²SCAN+rVV10+SOC single point with band energies (18 atoms, 16 k-points, bands at 11 k-points): 42 s on 16 vCPUs (Intel Xeon).", "Together these used 64 vCPU-minutes."]}}